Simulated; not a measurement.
{"formula": "Sr2InTaO6", "space_group": "P2_1/c", "property": "surface energy and band edges", "of": {"face": "(0 0 1)", "terminations": ["2 O, with InTa at 0.29 Å beneath it as cut", "O, with 2 Sr at 0.09 Å beneath it as cut"]}, "method": {"name": "r²SCAN on a slab, with HSE06 for the band edges that are marked so", "program": "dft", "known_error": "In our tests on ten faces, ionisation energies were on average 0.4 eV off in HSE06 and 0.8 in r²SCAN, and up to 1.1 and 1.7 too low (MgO), and seven faces' affinities 0.3 and 0.4 eV off on average, and up to 0.9 and 1.2; the surface energy is untested."}, "notes": ["The band edges are the crystal's own, and leave out the face's states in the gap, which either side may hold.", "The cut breaks 18.1 Sr–O (2.54 to 2.86 Å), 3.0 In–O (2.15 Å) and 3.0 Ta–O (1.99 Å) bonds per nm², for the two new faces together.", "The slab's two sides differ, so its energy and stress are their means, and any pair of numbers is in the order of the terminations.", "The slab is bare and stoichiometric. A learned potential (PET-OMat) chose its cut and starting positions, from which r²SCAN relaxed it, with its middle held. A reconstruction may have been missed.", "The values leave out spin–orbit coupling.", "The remaining notes are on the crystal's structure and ground state.", "In a wide-gap oxide of Ti, V, Nb, Ta, Mo or W, the gap in r²SCAN is typically 0 to 15% below the measured edge of absorption, by our tests."], "caution": "Some of these results are doubtful; see the notes after them.", "structure": {"cell": {"a": 5.735, "b": 5.766, "c": 9.933, "beta": 125.19}, "sites": [["Sr", "4e", 0.2555, 0.0292, 0.7496], ["In", "2a", 0, 0, 0], ["Ta", "2d", 0.5, 0, 0.5], ["O", "4e", 0.1913, 0.0158, 0.2606], ["O", "4e", 0.2623, 0.7064, 0.0352], ["O", "4e", 0.3327, 0.2264, 0.0375]], "relaxed_in": "r²SCAN", "starting_structure": "a measured one from the Crystallography Open Database", "slab": {"atoms": 60, "thickness_A": 24.4, "surface_cell": {"a": 5.74, "b": 5.77, "gamma": 90.0}}}, "values": {"mean_surface_energy_J_per_m2": 1.26, "ionisation_energy_eV": [6.31, 4.54], "electron_affinity_eV": [1.52, -0.26], "ionisation_energy_hse06_eV": [6.96, 5.24], "electron_affinity_hse06_eV": [1.09, -0.63], "filled_surface_states_above_valence_top_eV": 0.69, "empty_surface_states_below_conduction_bottom_eV": 0.97, "mean_tensile_surface_stress_averaged_over_directions_N_per_m": 1.5, "outer_atoms_move_out_from_slab_middle_A": [{"O": -0.09}, {"O": 0.01}]}, "ground_state": {"method": "r²SCAN", "program": "dft", "energy_above_hull_meV_per_atom": 0, "magnetic_order": "none"}, "notes_on_the_results": {"notes": ["The lowest of the face's empty states lies only 0.71 eV under the lower of the two vacuum levels. If it's on that side, it may reach well outside the face."]}, "run_times": {"this_property": ["The learned potential PET-OMat, first guess at the structure, which DFT may not use (20 atoms): 9 s on 4 vCPUs (Intel Xeon).", "The learned potential PET-OMat, screening and relaxations of candidate slabs, 3 runs (at most 128 atoms): from 1.9 min (1 face) to 11 min (14 faces) on 16 vCPUs (AMD EPYC), summing to 14 min.", "r²SCAN single point, 8 runs (cell with vacuum): from 13 s (40 atoms, 9 k-points) to 40 s (60 atoms, 16 k-points) on 16 vCPUs (AMD EPYC), summing to 3.5 min.", "r²SCAN single point, 5 runs: from 11 s (20 atoms, 48 k-points) to 34 s (40 atoms, 6 k-points, cell with vacuum) on 4 vCPUs (AMD EPYC), summing to 1.8 min.", "r²SCAN relaxation in a fixed cell, 6 runs (cell with vacuum): from 19 s (40 atoms, 6 k-points, 6 steps) to 43 s (60 atoms, 6 k-points, 8 steps) on 16 vCPUs (AMD EPYC), summing to 2.9 min.", "r²SCAN single point with band energies, 3 runs (60 atoms, cell with vacuum): from 76 s (12 k-points, bands at 22 k-points) to 1.7 min (16 k-points, bands at 38 k-points) on 16 vCPUs (AMD EPYC), summing to 4.5 min.", "r²SCAN single point with band energies, 2 runs (20 atoms, bands at 1 k-point): 9 s (24 k-points) and 10 s (36 k-points) on 4 vCPUs (AMD EPYC).", "HSE06 single point with band energies (20 atoms, 24 k-points, bands at 6 k-points): 22 s on 16 vCPUs (AMD EPYC).", "HSE06 single point, 3 runs (40 atoms, cell with vacuum): from 53 s to 66 s (both of those: 6 k-points) on 16 vCPUs (AMD EPYC), summing to 3.0 min.", "Together these used 7.8 vCPU-hours.", "These runs were for 3 cuts of its faces together."]}}